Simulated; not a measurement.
{"formula": "Ca4NiZn", "space_group": "C2/c", "property": "Bader charges", "method": {"name": "r²SCAN, with Bader's analysis of the density", "program": "our DFT code", "known_error": "In our tests on over 100 crystals, our DFT code's and VASP's mean charges of an element differed by 0.01 e in the median, and by about 0.3 e at most, in perchlorates, where our DFT code's match a calculation with all the electrons."}, "notes": ["A Bader charge is not an oxidation state: in a salt it's usually smaller, and in an alloy it also counts how the atoms share the space.", "Our own script averages the atoms' charges, and gives any maximum of the density on a bond between two like atoms of a non-metal or metalloid to those atoms.", "Electrons between the atoms, as in an electride, count as an atom's unless the density has a maximum there."], "caution": "The crystal's structure or ground state is in some doubt; see the notes after the results.", "structure": {"cell": {"a": 9.286, "b": 13.657, "c": 6.452, "beta": 120.87}, "sites": [["Ca", "8f", 0.1192, 0.1743, 0.0881], ["Ca", "8f", 0.2095, 0.4373, 0.2905], ["Ni", "4e", 0, 0.0011, 0.25], ["Zn", "4e", 0, 0.6339, 0.25]], "relaxed_in": "r²SCAN", "starting_structure": "a calculated one from the Alexandria database"}, "values": {"mean_charges_e": {"Ca": 1.14, "Ni": -2.16, "Zn": -2.4}, "mean_basin_volumes_Å3": {"Ca": 19.8, "Ni": 40.2, "Zn": 56.1}}, "ground_state": {"method": "r²SCAN", "program": "our DFT code", "energy_above_hull_meV_per_atom": 67, "magnetic_order": "ferromagnetic", "kind_of_order_is_decided_in_this_method": false}, "notes_on_the_results": {"notes": ["The remaining notes are on the crystal's structure and ground state.", "The magnetic order is undecided, since the lowest states are too close to rank with confidence. DFT often gives a metal weak moments that the real one lacks, so this one's may not be real."]}, "run_times": {"this_property": ["Our DFT code, r²SCAN single point with Bader charges (12 atoms, 288 k-points, spin-polarised): 93 s on 16 vCPUs (AMD EPYC)."]}}